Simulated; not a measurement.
{"title": "Selective deposition: the packing of a layer of BuSH [butanethiol] on hydroxylated monoclinic ZrO₂(-111), with 4.5 bridging OH per nm²", "series": [{"series": "Selective deposition: a layer of BuSH [butanethiol] on each surface", "what_changes": "the surface"}, {"series": "Selective deposition: a layer of each inhibitor on hydroxylated monoclinic ZrO₂(-111), with 4.5 bridging OH per nm²", "what_changes": "the inhibitor"}], "layer": "a layer of C₄H₉S from BuSH, held by S–Zr bonds, in place of some of the face's OH", "equation": "BuSH + OH* → C₄H₉S* + H₂O", "notation": "A star marks what is bound to the surface.", "method": {"slab": "The slab was cut from the bulk crystal, with 3 trilayers, of which the lowest is held. Water was split on it, at places that were sought with the learned potential PET-MAD and ranked in r²SCAN+rVV10. Its back has the same ending, which is held too. For this record DFT relaxed all but the 45 held atoms of the slab's 126 (Zr₃₆H₁₂O₇₈), in a periodic cell of 11.97 by 12.18 Å at 114° (1.33 nm²) that is 30 Å high.", "dft": "Plane-wave PAW DFT, with a cutoff of 540 eV (around which the plane waves fade out), the Γ point alone, Gaussian smearing of 0.01 eV and a dipole correction. Each gas is one molecule in a box, at the same cutoff. Structures were converged on r²SCAN+rVV10's own forces, nearly always to 0.04 eV/Å, and to 0.1 unless a doubt says otherwise, by our optimiser, in which a learned potential only chooses the next point. Each energy is then a single point with a search for lower electronic states, magnetic ones included. The values in HSE06-D3(BJ), optB88-vdW, rev-vdW-DF2 and ωB97M-V are such single points on r²SCAN+rVV10's structures, and not those methods' own minima or saddles.", "form": "Its form is the product of a first reaction on the clean face: condensation of its S–H with the face's O–H group. Our rule on r²SCAN+rVV10's rates picked it as the likeliest to last, of the forms that were calculated.", "search": "Molecules were added one at a time, from 405 starts in all, which the potential PET-MAD (PET-MAD-S 1.6, learned from r²SCAN without spin), with D3(BJ) added, relaxed and ranked. In that search each took the lowest site that was left, and the earlier ones kept theirs, though DFT may have preferred other sites at each coverage. The best were also annealed from 450 K with a second learned potential. At each listed coverage DFT took a few steps from the best few of each search, and relaxed the lowest. A lower packing may exist."}, "known_errors": ["This method's transition states missed our check against measurements: r²SCAN+rVV10 put 18 of 19, mostly of small molecules on silicon and metals, lower against the gas than experiments do, and was off by 0.38 eV on average (76% of their mean size, or 3.7 decades in a rate at 250 °C), and rev-vdW-DF2 by 0.30 eV (59%). A second check judged r²SCAN+rVV10's mean errors by pass marks that we fixed beforehand. Its measurements are mostly of small molecules, and its desorptions mostly of weakly bound ones, near 200 K. The 55 free-energy barriers to desorption from metals were 22% off, mostly too high, which passes, but is no better than guessing one value for all (rev-vdW-DF2 was 30% off, mostly too low, and misses). Without Au and Ag r²SCAN+rVV10's error is 32%, which would miss. The 31 on bare oxides and graphite were 18% off, which passes (rev-vdW-DF2 was 29% off, and misses). The 20 prefactors of desorption were 1.5 decades off, mostly too high, which only just passes, but is no better than guessing one value for all. The 16 free-energy barriers to a first reaction on metals were 26% off, mostly too low, which misses (rev-vdW-DF2 was 26% off, mostly too low, and misses). The 14 free-energy barriers to a layer's decomposition on metals were 51% off, mostly too high, which misses, and is no better than guessing one value for all (rev-vdW-DF2 was 50% off, and misses). The worst was four times too high, in a perfect layer that left its fragments no free site, and 3 more layers gave no value. The 10 chances that a precursor reacts at a collision were 4.2 decades off, too high in 8, which misses, and is no better than guessing one value for all (rev-vdW-DF2 was 4.0 decades off, too high in 8, and misses). About half of those references are our estimates from the dose that saturates a face, whereas the calculation is for its best site. The 12 chances that H₂ or CH₄ reacts at a collision with a metal were 1.6 decades off, too high in 12, which passes (rev-vdW-DF2 was 1.0 decades off, too high in 10, and passes). The 43 full layers' densities were 27% off, which misses. On metals the outcome was right for 42 of 43 molecules that react on heating, and 18 of 27 that leave whole, which misses. Another 5 of its slowest cases hadn't ended. No rate was checked for a precursor of Mo, Ru or Hf, on a native oxide, or for any precursor on a layer.", "Of 30 random early layers that were searched again, twice as hard and from another seed, 28 (nine on conductors) were compared in r²SCAN+rVV10, as the other two had since been given another form. The full layer's count changed in 10 (36%), by one molecule in seven and by two in three, so its density is rough. At the same coverage the mean energy of adding moved by 0.05 eV on average (4% of its mean size), either way. The first molecule's moved by over 0.1 eV in five, and by 0.69 eV (32%) at most.", "Every OH bridges two Zr, whereas half of those on the like face of HfO₂ are terminal, so the two differ in their sites as well as their cation.", "Every molecule takes one form, that of the first on the clean face, and counts only if it lies about as close to the face as that. Later reactions, such as further bonds to the face or cross-links, are left out, as are the barriers to adding each molecule. The cell holds a whole number of molecules, so the density comes in steps of 0.75 per nm². A real layer has disorder and gaps that so small a cell can't show.", "Energies are electronic ones, extrapolated to no smearing, with no zero-point, thermal or entropy terms and no spin–orbit coupling. They hold for this slab and coverage, and the slab's size wasn't varied for this case.", "These are calculated steps on ideal slabs, and no forecast of whether or where a film grows, even where the methods agree. A rule that we built on such steps called 22 of 50 published cases of selective deposition rightly (44%), where always saying “no selectivity” gets 25."], "coverages": {"about": "An energy of adding is the equation's, for each molecule that was added since the row before, and is negative where that is favourable. Heights are those of each molecule's top atom above the clean face's four highest heavy atoms. The hidden share and the widest opening (a circle's diameter) are of the molecules' van der Waals spheres, seen from straight above. The spacing is the mean distance to the nearest molecule's foot. Charges are Bader's, for each molecule's largest fragment. All but the energies are r²SCAN+rVV10's.", "in_order": [{"molecules": 0, "per_nm2": 0.0, "protons_on_the_face": {"O–H": 6}, "dipole_e_Å": -0.01, "levels_from_the_vacuum_eV": {"highest_filled": -6.53, "lowest_empty": -2.09}}, {"molecules": 1, "per_nm2": 0.8, "energy_of_adding_eV": {"r²SCAN+rVV10": -0.37, "rev-vdW-DF2": -0.32, "optB88-vdW": -0.41, "HSE06-D3(BJ)": -0.7, "ωB97M-V": -0.4}, "bonds_to_the_face": {"S–Zr": {"for_each_molecule": 2.0, "mean_Å": 2.75}}, "heights_Å": [3.7], "spacing_Å": 12.0, "hidden_share": 0.26, "widest_opening_Å": 8.0, "charge_e": -0.62, "protons_on_the_face": {"O–H": 5}, "dipole_e_Å": -0.04, "levels_from_the_vacuum_eV": {"highest_filled": -5.8, "lowest_empty": -2.15}}, {"molecules": 2, "per_nm2": 1.5, "bonds_to_the_face": {"S–Zr": {"for_each_molecule": 2.0, "mean_Å": 2.75}}, "heights_Å": [3.4, 3.7], "spacing_Å": 6.8, "hidden_share": 0.5, "widest_opening_Å": 5.6, "charge_e": -0.61, "protons_on_the_face": {"O–H": 4}, "dipole_e_Å": -0.05, "levels_from_the_vacuum_eV": {"highest_filled": -5.76, "lowest_empty": -2.15}}, {"molecules": 3, "per_nm2": 2.3, "bonds_to_the_face": {"S–Zr": {"for_each_molecule": 2.0, "mean_Å": 2.78}}, "heights_Å": [3.4, 3.4, 4.9], "spacing_Å": 6.6, "hidden_share": 0.73, "widest_opening_Å": 3.1, "charge_e": -0.61, "protons_on_the_face": {"O–H": 3}, "dipole_e_Å": -0.12, "levels_from_the_vacuum_eV": {"highest_filled": -5.71, "lowest_empty": -2.25}}, {"molecules": 4, "per_nm2": 3.0, "is": "the full layer", "bonds_to_the_face": {"S–Zr": {"for_each_molecule": 1.8, "mean_Å": 2.69}}, "heights_Å": [3.6, 3.9, 4.7, 5.6], "spacing_Å": 4.2, "hidden_share": 0.85, "widest_opening_Å": 2.2, "charge_e": -0.59, "protons_on_the_face": {"O–H": 2}, "dipole_e_Å": -0.24, "levels_from_the_vacuum_eV": {"highest_filled": -5.61, "lowest_empty": -2.43}}, {"molecules": 5, "per_nm2": 3.8, "is": "one more than the full layer", "bonds_to_the_face": {"S–Zr": {"for_each_molecule": 1.8, "mean_Å": 2.68}}, "heights_Å": [4.7, 5.1, 5.4, 6.0, 6.5], "spacing_Å": 4.0, "hidden_share": 0.87, "widest_opening_Å": 2.6, "charge_e": -0.58, "protons_on_the_face": {"O–H": 1}, "dipole_e_Å": -0.26, "levels_from_the_vacuum_eV": {"highest_filled": -5.64, "lowest_empty": -2.48}}]}, "full_layer": {"criterion": "By our own criterion the layer is full once further molecules would each gain over 0.6 eV less than the first, on average. That is, roughly and within bounds of our own, how much more weakly a molecule could bind and still be taken up and stay at 200 °C.", "molecules": 4, "per_nm2": 3.0, "count_by_each_method_among_the_listed_coverages": {"r²SCAN+rVV10": 4, "rev-vdW-DF2": 5, "optB88-vdW": 5, "HSE06-D3(BJ)": 4, "ωB97M-V": 5}}, "values": [{"quantity": "the energy of adding the first molecule", "eV": {"r²SCAN+rVV10": -0.37, "rev-vdW-DF2": -0.32, "optB88-vdW": -0.41, "HSE06-D3(BJ)": -0.7, "ωB97M-V": -0.4}, "agreement": "The slab's 5 methods with dispersion agree on the sign, and span 0.38 eV, or 103% of r²SCAN+rVV10's value."}, {"quantity": "the mean energy of adding a molecule, up to the full layer", "eV": {"r²SCAN+rVV10": -0.24, "rev-vdW-DF2": -0.23, "optB88-vdW": -0.34, "HSE06-D3(BJ)": -0.58, "ωB97M-V": -0.29}, "agreement": "The slab's 5 methods with dispersion agree on the sign, and span 0.35 eV, or 146% of r²SCAN+rVV10's value."}], "structure": {"about": "The full layer as r²SCAN+rVV10 relaxed it, in Å, without the hydrogens on carbon. The vacuum lies along +z.", "cell_in_the_plane": [[11.97, 0.0], [-4.98, 11.11]], "molecules": ["C -6.75 9.08 18.69; C -5.31 9.56 18.55; C -5.19 10.88 17.81; C -3.75 11.36 17.64; S -2.70 10.21 16.67", "C -3.30 7.04 20.05; C -4.14 6.00 19.31; C -3.31 5.13 18.37; C -4.17 4.08 17.69; S -3.21 2.91 16.67", "C 1.32 7.78 20.98; C 1.38 7.55 19.47; C 0.50 6.39 19.02; C 0.50 6.17 17.52; S 2.14 5.68 16.88", "C -0.44 13.26 19.22; C 0.23 12.55 18.05; C 1.31 11.58 18.49; C 2.06 10.90 17.35; S 1.01 9.78 16.37"], "atoms_of_the_face_that_they_are_bonded_to": "Zr 2.22 9.14 14.05; Zr 7.74 2.06 14.33; Zr -3.55 9.48 14.31; Zr 2.06 5.74 14.35; Zr -1.31 3.60 14.77; Zr -0.66 11.04 14.78"}, "run_times": ["search for a layer's packing with the learned potential PET-MAD and D3(BJ), 7 runs (140 to 224 atoms): 5 to 745 s each on 32 vCPUs (AMD EPYC, Intel Xeon).", "r²SCAN+rVV10 relaxation, with the learned potential PET-MAD choosing the steps, 3 runs (126 to 162 atoms): 24 to 195 s each on 16 vCPUs (AMD EPYC).", "r²SCAN+rVV10 single point, with a search for lower electronic states, 9 runs (126 to 198 atoms): 88 to 205 s each on 16 vCPUs (AMD EPYC, Intel Xeon).", "anneals by molecular dynamics, and relaxations with a learned potential, and not DFT, 6 runs (138 to 198 atoms): 40 to 150 s each on one shared H100.", "r²SCAN+rVV10 start of a relaxation, with the learned potential PET-MAD choosing the steps, 30 runs (138 to 198 atoms): 42 to 163 s each on 16 vCPUs (AMD EPYC, Intel Xeon).", "r²SCAN+rVV10 relaxation of a molecule in the DFT code, with the learned potential PET-MAD choosing the steps, 2 runs (3 to 15 atoms): 24 to 32 s each on 8 vCPUs (AMD EPYC).", "r²SCAN+rVV10 single point of a molecule in the DFT code, with a search for lower electronic states, 2 runs (3 to 15 atoms): 16 to 27 s each on 8 vCPUs (AMD EPYC).", "search for a layer's weakest molecule with the learned potential PET-MAD and D3(BJ) (182 atoms): 55 s on 16 vCPUs (Intel Xeon).", "rev-vdW-DF2 single point, with a search for lower electronic states, 7 runs (126 to 186 atoms): 48 to 99 s each on 16 vCPUs (AMD EPYC).", "optB88-vdW single point, with a search for lower electronic states, 7 runs (126 to 186 atoms): 42 to 207 s each on 16 vCPUs (AMD EPYC, Intel Xeon).", "HSE06-D3(BJ) single point, with a search for lower electronic states, 4 runs (126 to 186 atoms): 17 to 22 s each on one H200.", "ωB97M-V single point, with a search for lower electronic states, 6 runs (126 to 186 atoms): 44 to 51 s each on one H200.", "HSE06-D3(BJ) single point, with a search for lower electronic states, 2 runs (138 to 174 atoms): 20 to 23 s each on one H100.", "HSE06-D3(BJ) single point, with a search for lower electronic states (162 atoms): 465 s on 16 vCPUs (AMD EPYC).", "ωB97M-V single point, with a search for lower electronic states (162 atoms): 1,629 s on 16 vCPUs (AMD EPYC).", "rev-vdW-DF2 single point of a molecule in the DFT code, with a search for lower electronic states, 2 runs (3 to 15 atoms): 20 to 24 s each on 8 vCPUs (AMD EPYC).", "optB88-vdW single point of a molecule in the DFT code, with a search for lower electronic states, 2 runs (3 to 15 atoms): 18 to 21 s each on 8 vCPUs (AMD EPYC).", "HSE06-D3(BJ) single point of a molecule in the DFT code, with a search for lower electronic states, 2 runs (3 to 15 atoms): 19 to 27 s each on 8 vCPUs (AMD EPYC).", "ωB97M-V single point of a molecule in the DFT code, with a search for lower electronic states, 2 runs (3 to 15 atoms): 58 to 72 s each on 8 vCPUs (AMD EPYC)."]}